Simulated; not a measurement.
{"formula": "Y5Si3", "space_group": "P6_3/mcm", "property": "formation and cohesive energy", "units": {"formation energy": "eV per atom", "cohesive energy": "eV per atom"}, "notes": ["These energies are for 0 K, without zero-point motion, and without spin–orbit coupling unless their method names it.", "The starting structure is a calculated one from the Materials Project, with 16 atoms in the primitive cell.", "A method without structure_from relaxed the crystal itself. Its time sums all of its runs on this crystal, with any search of magnetic orders. A method with structure_from starts from that ground state, whose runs its time leaves out, and so does one with relaxed_again_from, which then relaxes the crystal by its own method. Runs on elements and free atoms, which many crystals share, are mostly left out too. Machines differ, so like runs' times can differ severalfold. K-points are counted before symmetry."], "calculated": {"learned potentials": [{"method": "MACE-MPA-0 (a learned potential that was trained on PBE), at its own relaxed structure and not DFT's", "program": "UPET 0.3.1; MACE 0.3.16; ASE 3.30", "values": {"formation energy": -0.725}, "vCPU_hours": 0.35, "longest_run": "The learned potentials MACE-MPA-0, PET-MAD, PET-OMat and PET-OMATPES, relaxation in each (36 atoms): 44 s on 4 vCPUs (Intel Xeon)", "time_is_shared_with": ["PET-MAD", "PET-OMATPES", "PET-OMat"]}, {"method": "PET-MAD (a learned potential that was trained on r²SCAN), at its own relaxed structure and not DFT's", "program": "UPET 0.3.1; MACE 0.3.16; ASE 3.30", "values": {"formation energy": -0.8}, "vCPU_hours": 0.35, "longest_run": "The learned potentials MACE-MPA-0, PET-MAD, PET-OMat and PET-OMATPES, relaxation in each (36 atoms): 44 s on 4 vCPUs (Intel Xeon)", "time_is_shared_with": ["PET-OMATPES", "PET-OMat", "MACE-MPA-0"]}, {"method": "PET-OMat (a learned potential that was trained on PBE), at its own relaxed structure and not DFT's", "program": "UPET 0.3.1; MACE 0.3.16; ASE 3.30", "values": {"formation energy": -0.724}, "vCPU_hours": 0.35, "longest_run": "The learned potentials MACE-MPA-0, PET-MAD, PET-OMat and PET-OMATPES, relaxation in each (36 atoms): 44 s on 4 vCPUs (Intel Xeon)", "time_is_shared_with": ["PET-MAD", "PET-OMATPES", "MACE-MPA-0"]}, {"method": "PET-OMATPES (a learned potential that was trained on r²SCAN), at its own relaxed structure and not DFT's", "program": "UPET 0.3.1; MACE 0.3.16; ASE 3.30", "values": {"formation energy": -0.789}, "vCPU_hours": 0.35, "longest_run": "The learned potentials MACE-MPA-0, PET-MAD, PET-OMat and PET-OMATPES, relaxation in each (36 atoms): 44 s on 4 vCPUs (Intel Xeon)", "time_is_shared_with": ["PET-MAD", "PET-OMat", "MACE-MPA-0"]}], "the local density approximation": [{"method": "LDA", "program": "our DFT code", "notes": ["Its PAW files were made for PBE, and in tests two programs' LDA formation energies typically differed by 0.01 eV per atom, and by 0.02 in oxides."], "values": {"formation energy": -0.769}, "vCPU_hours": 0.21, "longest_run": "Our DFT code, LDA single point (16 atoms, 150 k-points, spin-polarised, light settings): 22 s on 4 vCPUs (AMD EPYC)"}], "GGAs": [{"method": "BLYP", "program": "our DFT code", "values": {"formation energy": -0.667}, "vCPU_hours": 0.15, "longest_run": "Our DFT code, BLYP single point (16 atoms, 288 k-points): 22 s on 4 vCPUs (AMD EPYC)"}, {"method": "PBE", "program": "VASP 6.6.1", "values": {"formation energy": -0.731}}, {"method": "PBE", "program": "our DFT code", "values": {"formation energy": -0.731}, "vCPU_hours": 0.5, "longest_run": "Our DFT code, PBE single point (16 atoms, 150 k-points, spin-polarised, light settings): 42 s on 4 vCPUs (Intel Xeon)"}, {"method": "PBEsol", "program": "our DFT code", "values": {"formation energy": -0.769}, "vCPU_hours": 0.17, "longest_run": "Our DFT code, PBEsol single point (16 atoms, 150 k-points, spin-polarised, light settings): 22 s on 4 vCPUs (Intel Xeon)"}, {"method": "PBEsol", "program": "VASP 6.6.1", "values": {"formation energy": -0.77}}, {"method": "revPBE", "program": "our DFT code", "values": {"formation energy": -0.719}, "vCPU_hours": 0.4, "longest_run": "Our DFT code, revPBE single point (16 atoms, 150 k-points, spin-polarised, light settings): 27 s on 4 vCPUs (AMD EPYC)"}, {"method": "RPBE", "program": "our DFT code", "values": {"formation energy": -0.714}, "vCPU_hours": 0.35, "longest_run": "Our DFT code, RPBE single point (16 atoms, 96 k-points, spin-polarised, light settings): 19 s on 4 vCPUs (AMD EPYC)"}], "GGAs with dispersion forces": [{"method": "BEEF-vdW", "program": "VASP 6.6.1", "values": {"formation energy": -0.716}}, {"method": "optB86b-vdW", "program": "VASP 6.6.1", "values": {"formation energy": -0.767}}, {"method": "PBE+D3", "program": "our DFT code", "values": {"formation energy": -0.777}, "vCPU_hours": 0.53, "longest_run": "Our DFT code, PBE+D3 single point (32 atoms, 75 k-points, spin-polarised, light settings): 35 s on 16 vCPUs (AMD EPYC)"}, {"method": "rev-vdW-DF2", "program": "VASP 6.6.1", "values": {"formation energy": -0.756}}, {"method": "revPBE+D3", "program": "our DFT code", "values": {"formation energy": -0.799}, "vCPU_hours": 0.53, "longest_run": "Our DFT code, revPBE+D3 single point (16 atoms, 150 k-points, spin-polarised, light settings): 38 s on 4 vCPUs (Intel Xeon)"}, {"method": "rVV10", "program": "VASP 6.6.1", "values": {"formation energy": -0.664}}, {"method": "vdW-DF2", "program": "VASP 6.6.1", "values": {"formation energy": -0.612}}, {"method": "vdW-DF3-opt2", "program": "VASP 6.6.1", "values": {"formation energy": -0.76}}, {"method": "BEEF-vdW, with its ensemble's spread", "program": "VASP 6.6.1", "relaxed_again_from": "r²SCAN", "uncertainty_of_the_calculation": {"formation energy": 0.11}, "values": {"formation energy": -0.716}}], "meta-GGAs": [{"method": "LAK", "program": "VASP 6.6.1", "notes": ["Its formation energy is from hcp Y (space group P6_3/mmc, ferromagnetic in LAK, unlike the real metal) and Si (space group Fd-3m)."], "values": {"formation energy": -0.708}}, {"method": "MS2", "program": "VASP 6.6.1", "values": {"formation energy": -0.738}, "notes_on_the_results": {"notes": ["Its formation energy is from hcp Y (space group P6_3/mmc, ferromagnetic in MS2, unlike the real metal) and Si (space group Fd-3m)."]}}, {"method": "revTPSS", "program": "VASP 6.6.1", "notes": ["In our tests this functional took one or more elements, which it isn't run on, to energies that seem too low by over 0.1 eV per atom. A compound could do the same."], "values": {"formation energy": -0.814}}, {"method": "r²SCAN", "program": "our DFT code", "notes": ["Its formation energy is from hcp Y (space group P6_3/mmc, ferromagnetic in r²SCAN, unlike the real metal; the moments lower it by about 40 meV per atom) and Si (space group Fd-3m)."], "values": {"formation energy": -0.784, "cohesive energy": 5.11}, "vCPU_hours": 0.68, "H100_GPU_hours": 0.00076, "longest_run": "Our DFT code, r²SCAN single point (32 atoms, 75 k-points, spin-polarised, light settings): 2.8 min on 4 vCPUs (Intel Xeon 6975P-C)"}, {"method": "r²SCAN", "program": "VASP 6.6.1", "notes": ["Its formation energy is from hcp Y (space group P6_3/mmc, ferromagnetic in r²SCAN, unlike the real metal; the moments lower it by about 40 meV per atom) and Si (space group Fd-3m)."], "values": {"formation energy": -0.786, "cohesive energy": 5.12}}, {"method": "r²SCAN", "program": "ABINIT 10.8.3", "notes": ["Its formation energy is from hcp Y (space group P6_3/mmc, ferromagnetic in r²SCAN, unlike the real metal; the moments lower it by about 40 meV per atom) and Si (space group Fd-3m)."], "values": {"formation energy": -0.784}}, {"method": "r²SCAN+D3", "program": "our DFT code", "notes": ["Its formation energy is from hcp Y (space group P6_3/mmc, ferromagnetic in r²SCAN+D3, unlike the real metal; the moments lower it by about 40 meV per atom) and Si (space group Fd-3m)."], "values": {"formation energy": -0.807}, "vCPU_hours": 0.74, "longest_run": "Our DFT code, r²SCAN+D3 single point (32 atoms, 75 k-points, spin-polarised, light settings): 52 s on 16 vCPUs (AMD EPYC)"}, {"method": "r²SCAN+D4", "program": "our DFT code", "notes": ["Its formation energy is from hcp Y (space group P6_3/mmc, ferromagnetic in r²SCAN+D4, unlike the real metal; the moments lower it by about 40 meV per atom) and Si (space group Fd-3m)."], "values": {"formation energy": -0.794}, "vCPU_hours": 0.72, "longest_run": "Our DFT code, r²SCAN+D4 single point (32 atoms, 75 k-points, spin-polarised, light settings): 31 s on 16 vCPUs (AMD EPYC)"}, {"method": "r²SCAN+rVV10", "program": "our DFT code", "values": {"formation energy": -0.801, "cohesive energy": 5.32}, "vCPU_hours": 0.9, "longest_run": "Our DFT code, r²SCAN+rVV10 single point (32 atoms, 75 k-points, spin-polarised, light settings): 41 s on 16 vCPUs (AMD EPYC)", "notes_on_the_results": {"notes": ["Its formation energy is from hcp Y (space group P6_3/mmc, ferromagnetic in r²SCAN+rVV10, unlike the real metal; the moments lower it by about 40 meV per atom) and Si (space group Fd-3m)."]}}, {"method": "SCAN", "program": "VASP 6.6.1", "notes": ["Its formation energy is from hcp Y (space group P6_3/mmc, ferromagnetic in SCAN, unlike the real metal) and Si (space group Fd-3m)."], "values": {"formation energy": -0.773}}], "hybrid functionals": [{"method": "B3LYP", "program": "our DFT code", "values": {"formation energy": -0.761}, "vCPU_hours": 2.0, "longest_run": "Our DFT code, B3LYP relaxation (16 atoms, 36 k-points, 5 steps): 5.0 min on 16 vCPUs (Intel Xeon)", "notes_on_the_results": {"notes": ["Its formation energy is from hcp Y (space group P6_3/mmc, antiferromagnetic in the lowest state that our search found in B3LYP, unlike the real metal) and Si (space group Fd-3m)."]}}, {"method": "HSE06", "program": "our DFT code", "notes": ["Its formation energy is from hcp Y (space group P6_3/mmc, ferromagnetic in the lowest state that our search found in HSE06, unlike the real metal; the moments lower it by about 50 meV per atom) and Si (space group Fd-3m)."], "values": {"formation energy": -0.802}, "vCPU_hours": 1.5, "longest_run": "Our DFT code, HSE06 relaxation (16 atoms, 36 k-points, 4 steps): 3.0 min on 16 vCPUs (AMD EPYC)"}, {"method": "HSE06", "program": "VASP 6.6.1", "notes": ["Its formation energy is from hcp Y (space group P6_3/mmc, ferromagnetic in the lowest state that our search found in HSE06, unlike the real metal; the moments lower it by about 50 meV per atom) and Si (space group Fd-3m)."], "values": {"formation energy": -0.801}}, {"method": "HSE06+D3", "program": "our DFT code", "values": {"formation energy": -0.89}, "vCPU_hours": 2.1, "longest_run": "Our DFT code, HSE06+D3 relaxation (16 atoms, 36 k-points, 5 steps): 4.8 min on 16 vCPUs (Intel Xeon)", "notes_on_the_results": {"notes": ["Its formation energy is from hcp Y (space group P6_3/mmc, antiferromagnetic in the lowest state that our search found in HSE06+D3, unlike the real metal) and Si (space group Fd-3m)."]}}, {"method": "HSEsol", "program": "our DFT code", "values": {"formation energy": -0.834}, "vCPU_hours": 1.6, "longest_run": "Our DFT code, HSEsol relaxation (16 atoms, 36 k-points, 5 steps): 3.5 min on 16 vCPUs (AMD EPYC)", "notes_on_the_results": {"notes": ["Its formation energy is from hcp Y (space group P6_3/mmc, ferromagnetic in the lowest state that our search found in HSEsol, unlike the real metal) and Si (space group Fd-3m)."]}}, {"method": "PBE0", "program": "our DFT code", "values": {"formation energy": -0.805}, "vCPU_hours": 1.8, "longest_run": "Our DFT code, PBE0 relaxation (16 atoms, 36 k-points, 4 steps): 4.1 min on 16 vCPUs (Intel Xeon)", "notes_on_the_results": {"notes": ["Its formation energy is from hcp Y (space group P6_3/mmc, ferromagnetic in the lowest state that our search found in PBE0, unlike the real metal) and Si (space group Fd-3m)."]}}, {"method": "r²SCAN0", "program": "our DFT code", "values": {"formation energy": -0.81}, "vCPU_hours": 1.5, "longest_run": "Our DFT code, r²SCAN0 relaxation (16 atoms, 36 k-points, 4 steps): 2.9 min on 16 vCPUs (AMD EPYC)", "notes_on_the_results": {"notes": ["Its formation energy is from hcp Y (space group P6_3/mmc, antiferromagnetic in the lowest state that our search found in r²SCAN0, unlike the real metal) and Si (space group Fd-3m)."]}}, {"method": "r²SCANh", "program": "our DFT code", "values": {"formation energy": -0.797}, "vCPU_hours": 1.8, "longest_run": "Our DFT code, r²SCANh relaxation (16 atoms, 36 k-points, 4 steps): 4.0 min on 16 vCPUs (AMD EPYC)", "notes_on_the_results": {"notes": ["Its formation energy is from hcp Y (space group P6_3/mmc, ferromagnetic in the lowest state that our search found in r²SCANh, unlike the real metal; the moments lower it by about 75 meV per atom) and Si (space group Fd-3m)."]}}], "the RPA": [{"method": "RPA", "program": "VASP 6.6.1", "structure_from": "r²SCAN", "uncertainty_of_the_calculation": {"formation energy": 0.03, "cohesive energy": 0.17}, "notes": ["The RPA's orbitals, r²SCAN's and not PBEsol's, were chosen here partly because they matched measured energies and volumes slightly better, in tests that may have included this crystal."], "values": {"formation energy": -0.8, "cohesive energy": 5.14}}]}, "without_a_value": [{"methods": ["AM05 in VASP"], "why": "Our set-up doesn't run it."}, {"methods": ["optB88-vdW in VASP"], "why": "Our set-up doesn't run it."}, {"methods": ["vdW-DF-cx in VASP"], "why": "It gave no result. The electrons did not reach self-consistency."}, {"methods": ["r²SCAN-L in VASP"], "why": "Our set-up doesn't run it."}, {"methods": ["OFR2 in VASP"], "why": "Our set-up doesn't run it."}, {"methods": ["AFQMC on cohesion, on r²SCAN in our DFT code"], "why": "Our set-up doesn't run it: As it's set up here, AFQMC walks closed shells at one k-point, so it takes only an insulator without moments, and this crystal isn't one."}, {"methods": ["diffusion Monte Carlo on cohesion, on r²SCAN in our DFT code"], "why": "Our set-up doesn't run it: As it's set up here, diffusion Monte Carlo takes only an insulator without moments, and this crystal isn't one."}]}